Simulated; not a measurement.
{"property": "binding energies and charge levels of a defect pair", "host": "wurtzite GaN", "formula": "GaN", "space_group": "P6_3mc", "defect": "Mg on a site of Ga next to a vacancy of Ga", "symbol": "Mg_Ga–v_Ga", "method": "The defects' values and the gaps are calculated by DFT, and not measured. The main ones are the hybrid HSE06's, with r²SCAN's beside them where those were obtained. The program is the DFT code (and for some runs version 0.2.0), a plane-wave PAW code, at 420 eV, with one mean-value k-point in each supercell. In every functional the cell is held at r²SCAN's lattice, and the host's sites and the distances between them are r²SCAN's. At each charge r²SCAN relaxed many starts in the small cell (sites, bonds made or broken, spins and random moves), and the best of those in the main cell. HSE06 then relaxed the best few at the charges that might be stable, with further starts where a carrier might settle on one atom. Charged cells have Kumagai and Oba's correction (Phys. Rev. B 89, 195205), by our own code, with the static permittivity. Band edges are the perfect crystal's in the same functional, a hybrid's from a coarse mesh plus r²SCAN's change to a fine one, and they aren't shifted to the measured gap. As a check of the size, r²SCAN's lowest structures were relaxed again in the large cell. There is no spin–orbit coupling, dispersion term or vibrational energy. Each run's spin is collinear and fixed. Open shells with no net spin were tried only on dangling bonds in a covalent crystal, or where some moments had turned over by themselves. Holes on separate anions were mostly tried only with parallel spins, so their net spin is undecided.", "known_error": "Against 60 measured levels of pairs, most of them in Si and none a deep one in an oxide, this method's HSE06 missed by 0.09 eV on average and by at most 0.42, so close levels or spins may be in the wrong order, and 14 of the 60 came out metastable or at or beyond a band's edge. Against 18 measured binding energies HSE06 missed by 0.21 eV on average and by at most 0.74, nearly always binding too strongly. Other functionals' values weren't checked against measurements. Levels in wide-gap oxides and nitrides are probably less sure, since they move with the share of exact exchange. The large cell moved about 95% of r²SCAN's levels and bindings by 0.09 eV or less, though it tends to move a layered host's further. Searching 61 defects again, with three times the random moves, found a lower state in HSE06 for 5 of them, by 0.2 to 0.5 eV, and at 7 of 183 stable charges.", "definitions": "The two parts are nearest neighbours of their kinds of site, and an interstitial lies beside its partner or on an atom beside it. A binding energy is the separate parts' energy less the pair's, so it's positive where they attract. At a fixed charge the parts share it in the cheapest way that their counted states allow, which may leave a hole (h⁺) or an electron (e⁻) to the crystal. At a given Fermi level each has its own stable charge, and electrons come and go at that level. A neutral defect is the lowest of its neutral state and its charged ones with their carriers given to the crystal, at the band's edge or self-trapped. Each charge has the lowest sites, shape and spin that were found for it, so a level may join states on unlike sites. Levels are thermodynamic. Stable charges, structures and unlabelled values are HSE06's. A level at or just beyond an edge is of a localised state, and may lie inside the real gap, above all where HSE06's is too narrow. Another functional's values are for the same charges, from its own valence band, and may lie outside its own gap. They're left out where no such state was obtained in it, or its lowest isn't counted. A state isn't counted if a carrier has over 30% of its weight spread on the far half of the atoms, so shallow, hydrogen-like levels are missing, and such a donor or acceptor shows as charged across the gap. Nor is one in which the host breaks down at an extreme charge, by joining its anions with more holes than the parts bring or by further atoms leaving their sites, though most that have a milder charge's shape do count, as do most pairs with v_O at +2. Such states weren't searched in full. A state's energy is its cell's less the perfect cell's, with its electrons exchanged at the valence band's top and no reservoir for its atoms. Its nearest atoms are in Å from its middle. An atom's moment is the spin in its share of the cell, which can be a neighbour's dangling bond's. A small v is a vacancy.", "notes_with_values_in_HSE06_unless_they_name_another_method": ["Some of these results are doubtful; see the notes after them."], "band_gap_eV": {"HSE06": 3.2, "r2SCAN": 2.35}, "binding_energies": {"at_fixed_charge": [{"reaction": "Mg_Ga(0) + v_Ga(+1) + h⁺ → Mg_Ga–v_Ga(+2)", "doubt": "Undecided, since in HSE06 it would move by -0.4 eV with the rearranged states that aren't counted.", "binding_eV": {"HSE06": 1.93}}, {"reaction": "Mg_Ga(0) + v_Ga(+1) → Mg_Ga–v_Ga(+1)", "binding_eV": {"HSE06": 1.46}}, {"reaction": "Mg_Ga(-1) + v_Ga(+1) → Mg_Ga–v_Ga(0)", "binding_eV": {"HSE06": 0.52, "r2SCAN": 0.36, "r2SCAN_in_the_large_cell": 0.35}}, {"reaction": "Mg_Ga(-1) + v_Ga(0) → Mg_Ga–v_Ga(-1)", "binding_eV": {"HSE06": 0.04, "r2SCAN": -0.01, "r2SCAN_in_the_large_cell": -0.01}}, {"reaction": "Mg_Ga(-1) + v_Ga(-1) → Mg_Ga–v_Ga(-2)", "binding_eV": {"HSE06": -0.21, "r2SCAN": -0.27, "r2SCAN_in_the_large_cell": -0.24}}, {"reaction": "Mg_Ga(-1) + v_Ga(-2) → Mg_Ga–v_Ga(-3)", "binding_eV": {"HSE06": -0.57, "r2SCAN": -0.61, "r2SCAN_in_the_large_cell": -0.6}}, {"reaction": "Mg_Ga(-1) + v_Ga(-3) → Mg_Ga–v_Ga(-4)", "binding_eV": {"HSE06": -1.44, "r2SCAN": -1.42, "r2SCAN_in_the_large_cell": -1.39}}], "by_fermi_level_in_HSE06": [{"fermi_level": "the valence band's top", "reaction": "Mg_Ga(0) + v_Ga(+1) → Mg_Ga–v_Ga(+2) + e⁻", "binding_eV": {"HSE06": 1.93}}, {"fermi_level": "mid-gap", "reaction": "Mg_Ga(-1) + v_Ga(-1) → Mg_Ga–v_Ga(-1) + e⁻", "binding_eV": {"HSE06": -0.14}}, {"fermi_level": "the conduction band's bottom", "reaction": "Mg_Ga(-1) + v_Ga(-3) → Mg_Ga–v_Ga(-4)", "binding_eV": {"HSE06": -1.44}}], "between_neutral_defects_in_HSE06": {"binding_eV": {"HSE06": 1.12}, "with_their_carriers_in_the_crystal": []}, "further_apart_in_r2SCAN": {"charge": -4, "about": "Some pairings beyond nearest neighbours, on the nearest pair's kinds of site, each relaxed once at its spin, with no search. A negative energy means that it's bound more strongly.", "pairings": [{"sites_apart_Å": 4.5, "energy_above_the_nearest_pair_eV": {"r2SCAN": -0.61}}, {"sites_apart_Å": 4.5, "energy_above_the_nearest_pair_eV": {"r2SCAN": -0.55}}, {"sites_apart_Å": 4.5, "energy_above_the_nearest_pair_eV": {"r2SCAN": -0.53}}]}}, "stable_charges_in_HSE06": [2, 1, 0, -1, -2, -3, -4], "charge_transition_levels": [{"transition": "(+2/+1)", "above_valence_band_eV": {"HSE06": 0.46, "r2SCAN": -0.07, "r2SCAN_in_the_large_cell": -0.02}, "below_conduction_band_in_HSE06_eV": 2.73}, {"transition": "(+1/0)", "above_valence_band_eV": {"HSE06": 1.07, "r2SCAN": 0.35, "r2SCAN_in_the_large_cell": 0.33}, "below_conduction_band_in_HSE06_eV": 2.13}, {"transition": "(0/-1)", "above_valence_band_eV": {"HSE06": 1.21, "r2SCAN": 0.42, "r2SCAN_in_the_large_cell": 0.4}, "below_conduction_band_in_HSE06_eV": 1.99}, {"transition": "(-1/-2)", "above_valence_band_eV": {"HSE06": 1.67, "r2SCAN": 1.25, "r2SCAN_in_the_large_cell": 1.24}, "below_conduction_band_in_HSE06_eV": 1.53}, {"transition": "(-2/-3)", "above_valence_band_eV": {"HSE06": 2.19, "r2SCAN": 1.69, "r2SCAN_in_the_large_cell": 1.71}, "below_conduction_band_in_HSE06_eV": 1.0}, {"transition": "(-3/-4)", "above_valence_band_eV": {"HSE06": 3.09, "r2SCAN": 2.56, "r2SCAN_in_the_large_cell": 2.53}, "below_conduction_band_in_HSE06_eV": 0.11}], "parts_alone": {"Mg_Ga": {"stable_charges_in_HSE06": [0, -1], "charge_transition_levels": [{"transition": "(0/-1)", "above_valence_band_eV": {"HSE06": 0.13}, "below_conduction_band_in_HSE06_eV": 3.07}]}, "v_Ga": {"stable_charges_in_HSE06": [1, 0, -1, -2, -3], "charge_transition_levels": [{"transition": "(+1/0)", "above_valence_band_eV": {"HSE06": 0.72, "r2SCAN": 0.04, "r2SCAN_in_the_large_cell": 0.04}, "below_conduction_band_in_HSE06_eV": 2.48}, {"transition": "(0/-1)", "above_valence_band_eV": {"HSE06": 1.42, "r2SCAN": 0.98, "r2SCAN_in_the_large_cell": 1.0}, "below_conduction_band_in_HSE06_eV": 1.78}, {"transition": "(-1/-2)", "above_valence_band_eV": {"HSE06": 1.83, "r2SCAN": 1.36, "r2SCAN_in_the_large_cell": 1.35}, "below_conduction_band_in_HSE06_eV": 1.37}, {"transition": "(-2/-3)", "above_valence_band_eV": {"HSE06": 2.22, "r2SCAN": 1.74, "r2SCAN_in_the_large_cell": 1.74}, "below_conduction_band_in_HSE06_eV": 0.98}]}}, "states": [{"method": "HSE06", "charge": 2, "stable_for_fermi_levels_eV": [0.0, 0.46], "net_spin_μB": 2, "structure": "One N lies between the sites, with 1 N at 1.24 Å and 2 Ga at 2.12 Å. One N lies between the sites, with 1 N at 1.24 Å and 2 Ga at 2.11 Å. One Mg lies on a 4-fold site of Ga, with 3 N at 1.97 to 1.99 Å. A 4-fold site of Ga is empty, 1.67 Å from the N, 1.66 Å from the N and 3.33 Å from the Mg. A 4-fold site of N is empty, 1.04 Å from the N, 2.23 Å from the N and 2.13 Å from the Mg. A 4-fold site of N is empty, 2.27 Å from the N, 1.08 Å from the N and 5.07 Å from the Mg. Its largest moments, in μB, are 0.87 on N and 0.86 on N.", "energy_eV": {"HSE06": 5649.977}, "of_which_Kumagai_Oba_correction_eV": 0.337, "nearest_atoms": ["N -0.51 0.21 -0.39", "N 0.10 1.28 -0.39", "Mg -0.67 -2.80 0.56", "N 0.99 -3.58 -0.17", "N -2.36 -3.55 -0.17", "N -0.70 -2.61 2.53", "Ga 0.88 1.88 -2.26", "Ga -0.89 2.89 0.55", "Ga -0.63 -0.75 -2.28", "Ga -2.41 0.28 0.56", "N 0.89 0.14 2.72", "N 2.70 -0.92 -0.24", "Ga 2.81 3.06 0.63", "N -2.46 2.06 -0.14"], "next_state_found": {"method": "HSE06", "higher_by_eV": {"HSE06": 0.45}, "net_spin_μB": 4, "structure": "One N lies between the sites, with 1 N at 1.26 Å and 1 Ga at 2.25 Å. One Mg lies on a 4-fold site of Ga, with 3 N at 1.99 to 2.01 Å. A 4-fold site of Ga is empty, 1.35 Å from the N and 3.19 Å from the Mg. A 4-fold site of N is empty, 1.12 Å from the N and 4.92 Å from the Mg. The two empty sites are 1.95 Å apart. Those two atoms are 3.90 Å apart. Its largest moments, in μB, are 0.88 on N, 0.88 on N, 0.86 on N and 0.66 on N."}}, {"method": "HSE06", "charge": 1, "stable_for_fermi_levels_eV": [0.46, 1.07], "net_spin_μB": 1, "structure": "One N lies between the sites, with 1 N at 1.23 Å and 2 Ga at 2.10 to 2.11 Å. One N lies between the sites, with 1 N at 1.23 Å and 2 Ga at 2.09 to 2.10 Å. One Mg lies on a 4-fold site of Ga, with 3 N at 1.98 to 1.99 Å. A 4-fold site of Ga is empty, 1.70 Å from the N, 1.68 Å from the N and 3.30 Å from the Mg. A 4-fold site of N is empty, 1.06 Å from the N, 2.23 Å from the N and 2.11 Å from the Mg. A 4-fold site of N is empty, 2.28 Å from the N, 1.10 Å from the N and 5.04 Å from the Mg. Its largest moments, in μB, are 0.85 on N.", "energy_eV": {"HSE06": 5650.441}, "of_which_Kumagai_Oba_correction_eV": -0.016, "nearest_atoms": ["N -0.53 0.21 -0.41", "N 0.09 1.28 -0.41", "Mg -0.66 -2.78 0.58", "N 0.99 -3.59 -0.17", "N -0.69 -2.62 2.55", "N -2.34 -3.55 -0.16", "N 0.90 0.12 2.51", "Ga 0.88 1.87 -2.26", "Ga -0.63 -0.75 -2.28", "Ga -0.88 2.87 0.56", "Ga -2.39 0.28 0.57", "N 2.71 -0.92 -0.24", "Ga 2.80 3.05 0.65", "N -2.46 2.06 -0.14"], "next_state_found": {"method": "HSE06", "higher_by_eV": {"HSE06": 0.51}, "net_spin_μB": 3, "structure": "One N lies between the sites, with 1 N at 1.37 Å and 2 Ga at 2.02 Å. One Mg lies on a 4-fold site of Ga, with 3 N at 1.99 to 2.01 Å. A 4-fold site of Ga is empty, 1.58 Å from the N and 3.18 Å from the Mg. A 4-fold site of N is empty, 1.01 Å from the N and 4.92 Å from the Mg. The two empty sites are 1.95 Å apart. Those two atoms are 4.11 Å apart. Its largest moments, in μB, are 0.87 on N, 0.86 on N, 0.47 on N and 0.43 on N."}}, {"method": "HSE06", "charge": 0, "stable_for_fermi_levels_eV": [1.07, 1.21], "net_spin_μB": 0, "structure": "One N lies between the sites, with 1 N at 1.23 Å and 2 Ga at 2.09 to 2.10 Å. One N lies between the sites, with 1 N at 1.23 Å and 2 Ga at 2.09 Å. One Mg lies on a 4-fold site of Ga, with 3 N at 1.98 to 2.00 Å. A 4-fold site of N is empty, 1.06 Å from the N, 2.23 Å from the N and 2.09 Å from the Mg. A 4-fold site of Ga is empty, 1.71 Å from the N, 1.69 Å from the N and 3.26 Å from the Mg. A 4-fold site of N is empty, 2.28 Å from the N, 1.11 Å from the N and 5.01 Å from the Mg.", "energy_eV": {"HSE06": 5651.511}, "of_which_Kumagai_Oba_correction_eV": 0, "nearest_atoms": ["N -0.54 0.21 -0.41", "N 0.08 1.27 -0.41", "Mg -0.63 -2.76 0.57", "N 1.00 -3.60 -0.17", "N -0.70 -2.62 2.55", "N -2.33 -3.54 -0.15", "N 0.87 0.13 2.57", "N 2.58 -0.87 -0.20", "Ga 0.89 1.85 -2.25", "Ga -0.62 -0.75 -2.27", "Ga -0.88 2.86 0.57", "Ga -2.39 0.27 0.57", "Ga 2.81 3.02 0.65", "N -2.46 2.05 -0.13"], "next_state_found": {"method": "HSE06", "higher_by_eV": {"HSE06": 0.13}, "net_spin_μB": 0, "structure": "One Mg lies on a 4-fold site of Ga, with 4 N at 2.02 to 2.06 Å. A 4-fold site of Ga is empty, 3.18 Å from the Mg. Its largest moments, in μB, are 0.87 on N, 0.86 on N, -0.86 on N and -0.86 on N. With opposed moments it may be a broken-symmetry stand-in, in which case the true spin state and the gaps to other spins may differ."}}, {"method": "HSE06", "charge": -1, "stable_for_fermi_levels_eV": [1.21, 1.67], "net_spin_μB": 3, "structure": "One Mg lies on a 4-fold site of Ga, with 4 N at 2.01 to 2.06 Å. A 4-fold site of Ga is empty, 3.17 Å from the Mg. Its largest moments, in μB, are 0.84 on N, 0.83 on N, 0.81 on N and 0.21 on N.", "energy_eV": {"HSE06": 5652.717}, "of_which_Kumagai_Oba_correction_eV": 0.345, "nearest_atoms": ["Mg 0.82 -0.47 1.28", "N -0.89 0.52 0.88", "N 0.78 -2.39 0.65", "N 2.46 0.53 0.66", "N -2.48 -0.48 -1.93", "N 0.77 -0.45 3.34", "N -0.82 2.55 -1.99", "N 1.00 -0.57 -1.99"], "next_state_found": {"method": "HSE06", "higher_by_eV": {"HSE06": 0.03}, "net_spin_μB": 1, "structure": "One Mg lies on a 4-fold site of Ga, with 4 N at 2.01 to 2.06 Å. A 4-fold site of Ga is empty, 3.18 Å from the Mg. Its largest moments, in μB, are -0.86 on N, 0.85 on N and 0.84 on N. With opposed moments it may be a broken-symmetry stand-in, in which case the true spin state and the gaps to other spins may differ."}}, {"method": "HSE06", "charge": -2, "stable_for_fermi_levels_eV": [1.67, 2.19], "net_spin_μB": 2, "structure": "One Mg lies on a 4-fold site of Ga, with 4 N at 2.01 to 2.06 Å. A 4-fold site of Ga is empty, 3.18 Å from the Mg. Its largest moments, in μB, are 0.86 on N and 0.85 on N.", "energy_eV": {"HSE06": 5654.384}, "of_which_Kumagai_Oba_correction_eV": 0.999, "nearest_atoms": ["Mg -0.82 0.47 1.28", "N 0.89 -0.51 0.91", "N -2.46 -0.53 0.65", "N -0.77 2.39 0.65", "N -0.78 0.45 3.34", "N 0.80 -2.44 -1.94", "N 2.51 0.53 -1.94", "N -1.01 0.58 -1.99"], "next_state_found": {"method": "HSE06", "higher_by_eV": {"HSE06": 0.11}, "net_spin_μB": 2, "structure": "One Mg lies on a 4-fold site of Ga, with 4 N at 2.01 to 2.09 Å. A 4-fold site of Ga is empty, 3.14 Å from the Mg. Its largest moments, in μB, are 0.85 on N and 0.83 on N."}}, {"method": "HSE06", "charge": -3, "stable_for_fermi_levels_eV": [2.19, 3.09], "net_spin_μB": 1, "structure": "One Mg lies on a 4-fold site of Ga, with 4 N at 2.00 to 2.09 Å. A 4-fold site of Ga is empty, 3.13 Å from the Mg. Its largest moments, in μB, are 0.86 on N.", "energy_eV": {"HSE06": 5656.578}, "of_which_Kumagai_Oba_correction_eV": 2.001, "nearest_atoms": ["Mg -0.82 0.47 1.25", "N 0.90 -0.52 0.95", "N -0.78 2.41 0.67", "N -2.48 -0.53 0.67", "N -0.78 0.45 3.34", "N 0.82 -2.48 -1.92", "N 2.56 0.53 -1.92", "N -0.94 0.54 -1.91"]}, {"method": "HSE06", "charge": -4, "stable_for_fermi_levels_eV": [3.09, 3.2], "net_spin_μB": 0, "structure": "One Mg lies on a 4-fold site of Ga, with 4 N at 1.93 to 2.11 Å. A 4-fold site of Ga is empty, 3.11 Å from the Mg.", "energy_eV": {"HSE06": 5659.665}, "of_which_Kumagai_Oba_correction_eV": 3.348, "nearest_atoms": ["Mg -0.79 0.46 1.26", "N 0.86 -0.49 0.94", "N -2.50 -0.50 0.67", "N -0.80 2.41 0.67", "N -0.84 0.48 3.37", "N 0.79 -2.50 -1.97", "N 2.57 0.57 -1.96", "N -0.99 0.57 -1.95"], "next_state_found": {"method": "HSE06", "higher_by_eV": {"HSE06": 0.04}, "net_spin_μB": 0, "structure": "One Mg lies on a 4-fold site of Ga, with 4 N at 1.93 to 2.08 Å. A 4-fold site of Ga is empty, 3.13 Å from the Mg."}}], "search": {"charges_tried": [-6, -5, -4, -3, -2, -1, 0, 1, 2, 3, 4], "r2SCAN_relaxations_in_the_small_cell": 529, "r2SCAN_relaxations_in_the_main_cell": 53, "HSE06_relaxations": 39}, "host_crystal": {"lattice": "relaxed in r²SCAN", "primitive_cell_Å": ["3.1830 0.0000 0.0000", "-1.5915 2.7566 0.0000", "0.0000 0.0000 5.1833"], "atoms_Å": ["Ga 0.0000 1.8377 0.0001", "Ga 1.5915 0.9189 2.5917", "N 0.0000 1.8377 1.9530", "N 1.5915 0.9189 4.5447"], "static_permittivity_in_r2SCAN_xx_yy_zz": [9.6, 9.6, 10.6], "supercells": {"small": {"atoms": 72, "nearest_image_Å": 9.9}, "main": {"atoms": 156, "nearest_image_Å": 12.6, "matrix": [[3, -1, 1], [-2, -3, 2], [1, -2, -2]], "k_point": [0.23, 0.27, 0.25]}, "large": {"atoms": 312, "nearest_image_Å": 16.4}}}, "notes_on_the_results": {"notes_with_values_in_HSE06_unless_they_name_another_method": ["Mg_Ga–v_Ga(+2) is metastable: in r²SCAN the same atoms are 1.00 eV lower as another defect, which isn't counted and wasn't itself searched. There: One N lies 0.61 Å from a 4-fold site of Ga, with 2 N at 1.30 to 1.41 Å. One Mg lies on a 4-fold site of Ga, with 4 N at 2.00 to 2.40 Å. A 4-fold site of N is empty, 2.02 Å from the N and 4.46 Å from the Mg. Those two atoms are 3.27 Å apart.", "Mg_Ga–v_Ga(+2) has more of the host's atoms off their sites than at -4, so its further carriers may be held by the rearranged host as much as by the defect.", "Mg_Ga–v_Ga(+1) has more of the host's atoms off their sites than at -4, so its further carriers may be held by the rearranged host as much as by the defect.", "Mg_Ga–v_Ga(0) has more of the host's atoms off their sites than at -4, so its further carriers may be held by the rearranged host as much as by the defect.", "Mg_Ga–v_Ga(-1) has another spin within 0.1 eV, so its spin is undecided.", "Mg_Ga–v_Ga(-4) has a charge correction of 3.3 eV, so its energy is less sure.", "In r²SCAN, at some Fermi levels, the atoms of Mg_Ga–v_Ga are lower as another defect of charge +3, which isn't counted. There: One N lies 0.48 Å from a 4-fold site of Ga, with 2 N at 1.28 to 1.39 Å. One Mg lies on a 4-fold site of Ga, with 4 N at 2.01 to 2.30 Å. A 4-fold site of N is empty, 2.29 Å from the N and 3.15 Å from the Mg. Those two atoms are 3.13 Å apart. Its largest moments, in μB, are 0.66 on N and 0.12 on N.", "Mg_Ga–v_Ga(+3) has a state in which atoms of the host have joined or left their sites to take the further holes, which isn't counted. It would lie under the less positive charges for a Fermi level below 0.34 eV.", "v_Ga(+1) has another spin within 0.1 eV, so its spin is undecided.", "v_Ga(0) has another spin within 0.1 eV, so its spin is undecided.", "v_Ga(+2) has a state in which atoms of the host have joined or left their sites to take the further holes, which isn't counted. It would lie under the less positive charges for a Fermi level below 0.34 eV.", "v_Ga(+3) has a state in which atoms of the host have joined or left their sites to take the further holes, which isn't counted. It would lie under the less positive charges for a Fermi level below 0.28 eV."]}, "run_times": ["search of many r²SCAN relaxations, four at a time, in the small cell, 16 runs (71 to 72 atoms): 395 to 2,184 s each on 16 vCPUs (AMD EPYC).", "r²SCAN relaxation, in the main cell, 58 runs: 49 to 578 s each on 8 vCPUs (AMD EPYC, Intel Xeon).", "HSE06 band edges, in the primitive cell (4 atoms): 11 s on 32 vCPUs (AMD EPYC).", "r²SCAN band edges, in the primitive cell, 2 runs (4 atoms): 6 to 9 s each on 32 vCPUs (AMD EPYC).", "HSE06 relaxation, in the main cell, 40 runs: 6 to 29 s each on one H100.", "r²SCAN relaxation, in the large cell: 58 s on 32 vCPUs (AMD EPYC).", "r²SCAN relaxation, in the large cell, 7 runs: 6 to 11 s each on one H100."]}